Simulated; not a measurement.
{"material": "amorphous Ga₂₉Ge₂₆Te₄₅", "family": "infrared chalcogenide glasses", "design": {"base": "Te", "second": "Ga", "second_percent": 29, "third": "Ge", "third_percent": 26, "fourth": null, "fourth_percent": 0}, "nominal_atomic_percent": {"Ga": 29.0, "Ge": 26.0, "Te": 45.0}, "method": "One cell of this glass, which learned potentials quenched from the melt and DFT then relaxed. One cell's values scatter about the glass's. The melts were cooled under a load, which was chosen to bring six trial glasses near their measured densities. So fast a quench leaves more disorder than a real glass has, and the composition may really crystallise or unmix. VASP then calculated the cells in r²SCAN+rVV10 at one k-point, without spin. A cell counts as relaxed if no force is over 0.15 eV/Å. A learned potential proposes how the ions follow a strain or a field, and directions in which it slides are pinned. That can leave one cell's modulus a fifth too high. The moduli are Voigt's averages, an upper bound. Neighbours are counted within 0.4 Å of the sum of their covalent radii but not across four-membered rings, and their means are over the atoms. The mean bond length averages each kind of bond's median. The formation energy is from the elements' crystals and molecules, whose runs had their own cutoff and k-meshes, with no correction. The electrons' responses are plain r²SCAN's. The spectrum is of independent electrons on a finer mesh, with the empty bands raised by HSE06's shift. Tauc's line is fitted where α is 100,000 to 400,000 per cm. The index is at 1550 nm, from that spectrum alone. The index leaves out the defects' absorption, below the Tauc gap or under 0.25 eV in r²SCAN. A nearly gapless cell's index can be a fifth from the others'.", "check_against_measurements": {"summary": "Against measurements on chalcogenide films and glasses, this method's mean error, and its root-mean-square error in a change, were: density 3% low and 4% (32 cases, and 1 with no value); Young's modulus 14% low and 20% (32 cases); index 7% high and 11% (18 cases); dielectric constant κ 4% high and 24% (8 cases, and 2 with no value); Tauc gap 22% low and 29% (27 cases). Over amorphous materials of all sorts, they were 1% high and 2% for 50 bond lengths, and 1% high and 13% for 53 coordination numbers. Between like materials the Tauc gap did no better than predicting no change. There were too few cases to judge dielectric constant κ. No formation energy or thermal conductivity was compared.", "properties": {"density": {"bar": "met", "least_change_taken_as_resolved": "10%"}, "Young's modulus": {"bar": "missed, with an error in a change of 20%, against a bar of 13% and 44% for predicting no change", "least_change_taken_as_resolved": "22%"}, "refractive index": {"bar": "missed, with an error in a change of 11%, against a bar of 3.5% and 22% for predicting no change", "least_change_taken_as_resolved": "13%"}, "mean bond length": {"bar": "missed, with an error in a change of 2.7% among films, against a bar of 2% and 22% for predicting no change", "least_change_taken_as_resolved": "4%"}, "mean coordination number": {"bar": "missed, with an error in a change of 13% (15% among films), against a bar of 10% and 69% for predicting no change", "least_change_taken_as_resolved": "17%"}}, "failed": {"Tauc gap, between like materials": "an error in a change of 29%, against a bar of 9% and 24% for predicting no change"}}, "atoms_in_the_cell": {"Ga": 30, "Ge": 27, "Te": 46}, "density_g_per_cm3": 5.432, "youngs_modulus_gpa": 37.88, "mean_coordination": 3.417, "mean_bond_length_angstrom": 2.628, "formation_energy_ev_per_atom": -0.113, "bulk_modulus_gpa": 26.795, "shear_modulus_gpa": 14.98, "failures": [], "structure_from_the_learned_potential": {"cubic_cell_side_angstrom": 14.514, "positions_angstrom": {"Ga": [[9.031, 5.438, 13.312], [1.834, 10.703, 4.48], [9.105, 13.333, 13.876], [2.342, 9.129, 1.085], [1.829, 8.324, 5.143], [8.909, 13.554, 7.607], [0.941, 8.894, 11.333], [7.543, 2.058, 6.529], [6.898, 2.536, 0.185], [5.5, 4.179, 1.236], [4.418, 2.904, 6.099], [3.222, 11.849, 8.036], [10.934, 3.454, 7.404], [2.329, 4.568, 3.041], [8.045, 9.369, 13.456], [8.711, 8.72, 3.048], [10.202, 6.53, 0.68], [12.822, 11.831, 12.655], [13.418, 2.875, 12.77], [12.585, 6.553, 7.237], [4.884, 7.473, 8.424], [12.648, 6.168, 0.569], [6.775, 11.755, 2.019], [0.378, 13.948, 6.563], [1.137, 13.883, 10.655], [1.814, 6.39, 13.506], [5.398, 13.461, 11.231], [11.509, 8.44, 10.927], [13.776, 13.034, 0.02], [8.314, 0.117, 2.969]], "Ge": [[8.687, 6.914, 8.393], [6.163, 6.544, 1.221], [12.971, 5.298, 12.705], [3.043, 0.731, 0.279], [14.048, 2.44, 0.58], [9.236, 9.771, 7.652], [1.926, 2.859, 1.161], [11.113, 13.915, 10.417], [1.644, 11.267, 2.063], [12.178, 1.932, 5.717], [0.152, 4.611, 4.175], [10.458, 12.226, 12.214], [2.336, 9.878, 9.396], [8.815, 2.73, 8.47], [10.22, 11.87, 4.92], [12.939, 0.302, 3.74], [5.35, 11.914, 9.244], [12.831, 0.424, 1.229], [4.6, 8.266, 2.195], [3.045, 1.753, 12.507], [5.547, 0.458, 0.34], [0.034, 2.952, 6.002], [7.346, 4.779, 8.496], [1.764, 13.11, 0.198], [12.602, 12.348, 4.117], [6.682, 13.401, 13.329], [10.604, 0.686, 0.053]], "Te": [[2.303, 14.299, 8.298], [10.811, 5.889, 11.238], [6.354, 9.793, 3.682], [9.284, 10.058, 11.149], [5.115, 5.249, 9.769], [12.82, 0.46, 7.759], [5.701, 14.037, 2.842], [13.237, 9.2, 12.846], [9.353, 12.422, 1.931], [3.384, 4.202, 13.767], [4.846, 1.465, 10.684], [13.288, 4.284, 8.331], [9.985, 9.223, 0.706], [3.914, 11.673, 5.556], [13.73, 12.277, 10.216], [12.792, 4.031, 2.31], [1.004, 0.675, 4.274], [0.548, 6.091, 11.231], [13.902, 7.038, 4.873], [2.285, 7.725, 7.796], [5.431, 0.593, 6.688], [12.677, 8.782, 8.601], [11.193, 1.651, 12.167], [4.396, 2.866, 3.362], [7.141, 11.668, 7.244], [6.792, 7.921, 6.752], [6.584, 4.442, 5.914], [0.812, 2.017, 11.097], [10.153, 5.827, 6.333], [7.709, 3.371, 12.412], [4.911, 9.51, 10.287], [0.678, 6.923, 1.302], [9.118, 2.276, 1.662], [13.493, 11.022, 1.918], [10.978, 11.964, 7.621], [3.735, 6.677, 4.148], [6.795, 7.073, 13.18], [8.372, 6.126, 2.721], [2.263, 3.839, 7.189], [8.487, 0.457, 9.774], [3.082, 8.627, 13.129], [5.994, 10.982, 14.14], [9.388, 0.557, 5.334], [10.389, 9.189, 5.011], [2.841, 12.502, 12.228], [14.267, 11.447, 5.959]]}}, "structure_relaxed_by_dft": {"cubic_cell_side_angstrom": 14.475, "positions_angstrom": {"Ga": [[9.005, 5.395, 13.262], [1.809, 10.561, 4.505], [9.056, 13.313, 13.775], [2.358, 9.179, 1.117], [1.818, 8.239, 5.244], [8.83, 13.527, 7.592], [0.962, 8.903, 11.337], [7.5, 2.018, 6.494], [6.839, 2.544, 0.154], [5.44, 4.152, 1.289], [4.379, 2.885, 6.041], [3.298, 11.842, 7.931], [10.855, 3.464, 7.423], [2.253, 4.907, 2.759], [8.003, 9.319, 13.418], [8.641, 8.676, 3.073], [10.147, 6.45, 0.697], [12.812, 11.84, 12.62], [13.461, 2.825, 12.822], [12.542, 6.528, 7.263], [4.795, 7.425, 8.418], [12.613, 6.145, 0.605], [6.786, 11.696, 2.022], [0.396, 13.936, 6.516], [1.157, 13.817, 10.521], [1.91, 6.336, 13.395], [5.355, 13.4, 11.127], [11.494, 8.403, 10.951], [13.808, 12.954, 0.063], [8.319, 0.127, 2.928]], "Ge": [[8.592, 6.933, 8.489], [6.097, 6.546, 1.236], [12.99, 5.248, 12.715], [3.033, 0.631, 0.382], [14.058, 2.391, 0.675], [9.321, 9.777, 7.705], [2.003, 2.876, 1.226], [11.099, 13.999, 10.357], [1.559, 11.295, 2.146], [12.153, 1.976, 5.706], [0.209, 4.677, 4.146], [10.453, 12.216, 12.137], [2.329, 9.991, 9.435], [8.731, 2.665, 8.47], [10.177, 11.874, 4.934], [12.858, 0.316, 3.734], [5.443, 11.861, 9.136], [12.768, 0.395, 1.21], [4.574, 8.302, 2.268], [3.047, 1.649, 12.507], [5.506, 0.45, 0.286], [0.06, 3.002, 5.943], [7.288, 4.75, 8.523], [1.835, 12.95, 0.219], [12.55, 12.314, 4.098], [6.648, 13.358, 13.233], [10.558, 0.684, 0.035]], "Te": [[2.342, 14.282, 8.208], [10.824, 5.835, 11.203], [6.333, 9.788, 3.76], [9.265, 10.017, 11.104], [4.982, 5.133, 9.706], [12.848, 0.506, 7.771], [5.722, 13.999, 2.795], [13.227, 9.216, 12.839], [9.349, 12.383, 1.885], [3.483, 4.17, 13.646], [4.838, 1.459, 10.617], [13.235, 4.226, 8.322], [9.925, 9.155, 0.721], [3.863, 11.759, 5.412], [13.69, 12.21, 10.134], [12.749, 4.044, 2.342], [0.949, 0.729, 4.224], [0.538, 6.131, 11.159], [13.811, 7.067, 4.902], [2.194, 7.696, 7.885], [5.406, 0.54, 6.566], [12.686, 8.743, 8.64], [11.188, 1.716, 12.167], [4.302, 2.826, 3.327], [7.194, 11.556, 7.111], [6.713, 7.877, 6.761], [6.557, 4.401, 5.896], [0.839, 1.999, 11.082], [10.093, 5.859, 6.415], [7.697, 3.339, 12.329], [4.947, 9.47, 10.226], [0.748, 6.919, 1.242], [9.072, 2.311, 1.629], [13.36, 10.935, 1.953], [10.973, 12.029, 7.604], [3.756, 6.67, 4.221], [6.758, 7.018, 13.133], [8.321, 6.086, 2.725], [2.269, 3.779, 7.266], [8.429, 0.403, 9.821], [3.107, 8.658, 13.091], [5.961, 10.923, 14.125], [9.368, 0.534, 5.304], [10.328, 9.172, 5.024], [2.883, 12.354, 11.893], [14.214, 11.429, 5.952]]}}, "run_times": ["melt and quench on a learned NEP in LAMMPS, and an anneal on PET-MAD-S 1.6, 6 runs (97 to 103 atoms): 920 to 1,203 s each on 4 vCPUs (AMD EPYC).", "r²SCAN+rVV10 relaxation in VASP, 6 runs (97 to 103 atoms): 450 to 931 s each on 16 vCPUs (AMD EPYC, Intel Xeon).", "r²SCAN response to a field in VASP, 4 runs (97 to 103 atoms): 1,137 to 2,925 s each on 16 vCPUs (AMD EPYC, Intel Xeon).", "r²SCAN+rVV10 force constants in VASP, 4 runs (97 to 103 atoms): 474 to 1,434 s each on 16 vCPUs (AMD EPYC, Intel Xeon).", "r²SCAN+rVV10 elastic constants in VASP, 6 runs (97 to 103 atoms): 613 to 2,022 s each on 16 vCPUs (AMD EPYC).", "HSE06 levels in VASP, 4 runs (97 to 103 atoms): 127 to 374 s each on 16 vCPUs (AMD EPYC).", "r²SCAN optical spectrum in VASP, 4 runs (97 to 103 atoms): 311 to 694 s each on 16 vCPUs (AMD EPYC, Intel Xeon)."]}